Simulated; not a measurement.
{"material": "amorphous SiO₂/largely crystalline HfO₂ with an oxide layer of 75% Th and 25% B", "family": "dipole layers between amorphous silica and largely crystalline hafnia", "design": {"dopant": "B", "codopant": "Th", "share": 75}, "added_cations_1e14_per_cm2": {"B": 1.81, "Th": 5.44}, "method": "Learned potentials made this structure. NEP89 quenched the two films, and PET-MAD relaxed them, and then, with every mass set to 25 u, melted the middle of the stack at 5000 K, held it at 3200 K for 4.5 ps, cooled it to 1400 K in 9 ps and then to 100 K, and relaxed it. r²SCAN at 500 eV (PAW, Γ point, dipole correction) then relaxed it for up to 12 steps, towards 0.12 eV/Å. Atoms tagged 0 stayed where the potentials put them, and those tagged 2 moved as one body. The undoped stacks' and crystalline oxides' values were calculated beforehand in the DFT code, with the same PAW files. A threshold shift is the vacuum step of a blank, which is the same stack with a layer of HfO₂, less this stack's.", "check_against_measurements": "This method missed its check: for six elements, differences between mean shifts were 0.32 V off, where 0.25 was allowed and predicting no change gives 0.44. That supports a large change's direction, and not its size. The other quantities are unchecked. No measured shift was compared for B. No measured shift was compared for Th.", "limits": "There is no silicon channel, gate metal or fixed charge, and the layer was put at the interface by hand. The potentials have no explicit long-range electrostatics. PET-MAD's energies favour large dipoles more than r²SCAN's do, so it probably exaggerates differences between layers. The slab's free faces can set its gap. The melt's height is fixed by an assumed volume for each oxide, which the added thickness mostly repeats.", "note": "This is one small glass. Its step scatters from glass to glass by 0.6 to 1.2 V, depending on the layer, so only the mean of many is a prediction. A state's shares are as the DFT code divides it among the atoms, and another division would give other shares.", "zero_of_the_shifts": "The blank only adds HfO₂ to HfO₂, which should shift nothing, yet its vacuum step lies 0.26 ± 0.05 V from that of the stack with no layer, for an unknown cause. So the zero of these shifts is unsure by about that much, and those from the blank were mostly more negative than the measured ones.", "threshold_shift_of_all_cells_V": {"mean": -0.376, "standard_error": 0.064, "cells": 128, "mean_from_the_stack_with_no_layer": -0.111}, "r2SCAN": {"vacuum_step_hafnia_less_silica_eV": -1.591, "slab_gap_eV": 4.195, "highest_filled_state_shares": {"O": 0.95, "Si": 0.01, "Hf": 0.01, "B": 0.0, "Th": 0.02}, "lowest_empty_state_shares": {"O": 0.43, "Si": 0.01, "Hf": 0.43, "B": 0.0, "Th": 0.13}, "threshold_shift_V": -0.25, "largest_force_left_eV_per_angstrom": 0.115, "dopants": {"B": {"effective_coordination_number": 2.96, "oxygen_bond_angstrom": 1.37, "share_of_its_oxygens_on_Si": 0.67, "share_of_its_oxygens_on_Hf": 0.0}, "Th": {"effective_coordination_number": 5.65, "oxygen_bond_angstrom": 2.346, "share_of_its_oxygens_on_Si": 0.48, "share_of_its_oxygens_on_Hf": 0.52}}, "Si_O_Si_bridges": 38, "oxygens_on_one_Si": 20, "O_O_bonds": 0}, "structure_from_the_learned_potentials": {"cell_angstrom": [10.5, 10.5, 29.0], "elements": "O Si O Si O O Si Si O Si O Si O O O O Si O O O O Si Si O O O Si O O O O O Si O O O O Si O O O O Si O O Si Si Si O O O Si O O Si O O O O O O Si Si O O O O O Si Si Si Si O Hf O O Hf O O O Hf Hf O O O Hf O Hf O Hf O O Hf O O O O Hf O O O O O Hf Hf O O Hf Hf O O Hf Hf O Hf O O Hf O O O O O O O O Hf O Hf O Hf O O O O O O Hf O O O Hf Hf Hf O O B O O Th O O O Th O Th O B Th Th O O O Th O O O", "tags": "00111000011111000101011110011001010101110110101111110011011000000000001111222222211212111121222212111111212122222222212111122221112212121111211111111111111111111111111", "positions_angstrom": [[10.264, 2.8, 5.306], [2.263, 7.018, 6.851], [4.326, 8.326, 9.927], [7.158, 8.709, 15.594], [0.453, 10.492, 11.246], [3.798, 2.827, 8.095], [10.419, 5.594, 7.346], [8.931, 3.667, 5.815], [3.517, 6.931, 5.847], [2.674, 6.529, 17.043], [4.834, 3.521, 10.433], [3.823, 2.486, 9.673], [7.498, 3.867, 10.016], [4.427, 1.014, 9.919], [2.628, 7.058, 8.431], [5.298, 7.05, 7.671], [6.586, 6.3, 8.264], [7.754, 10.18, 15.599], [7.691, 7.498, 8.329], [9.072, 6.562, 10.548], [1.378, 5.684, 6.667], [0.285, 10.102, 12.867], [5.261, 8.608, 11.227], [9.435, 2.304, 9.803], [5.868, 8.471, 14.634], [4.754, 1.205, 6.154], [3.985, 2.627, 6.491], [7.048, 1.416, 9.751], [4.233, 9.048, 12.374], [5.816, 10.239, 8.125], [1.142, 0.468, 5.936], [7.516, 5.051, 20.263], [9.658, 3.0, 8.376], [6.247, 9.782, 10.738], [2.437, 2.69, 5.943], [0.594, 5.919, 11.707], [10.167, 6.987, 8.123], [6.127, 4.512, 10.531], [2.405, 2.574, 10.456], [7.121, 4.407, 14.636], [7.506, 3.908, 5.029], [1.638, 8.445, 10.376], [5.881, 0.347, 9.611], [3.308, 9.922, 7.246], [10.094, 8.606, 12.99], [5.055, 7.336, 6.084], [0.562, 9.556, 9.883], [9.09, 7.507, 9.21], [6.013, 5.843, 9.684], [8.028, 2.416, 12.151], [9.548, 8.976, 9.672], [2.136, 5.776, 12.119], [1.452, 8.335, 6.342], [1.031, 9.946, 8.343], [2.912, 7.582, 9.9], [3.074, 1.878, 12.983], [5.306, 8.948, 5.86], [3.059, 6.357, 10.958], [6.224, 4.705, 12.115], [5.923, 6.235, 5.218], [10.247, 4.506, 8.528], [1.723, 9.815, 6.921], [6.281, 4.722, 5.79], [6.855, 5.044, 7.279], [4.933, 3.802, 5.862], [8.547, 2.899, 7.198], [9.44, 5.187, 6.125], [0.447, 2.175, 7.791], [0.943, 2.064, 6.222], [4.836, 10.209, 6.819], [2.08, 2.769, 12.054], [8.011, 2.416, 10.553], [10.406, 9.248, 16.192], [0.474, 9.157, 18.183], [0.493, 6.267, 23.908], [0.488, 8.709, 23.97], [9.242, 2.321, 23.547], [2.239, 6.316, 21.949], [3.988, 6.266, 23.906], [2.24, 1.069, 21.965], [2.239, 7.562, 23.538], [4.054, 2.142, 17.244], [0.289, 2.434, 19.817], [9.239, 9.041, 22.156], [2.302, 2.997, 17.402], [5.742, 2.321, 23.547], [4.969, 3.237, 15.794], [6.039, 1.428, 19.742], [9.396, 4.098, 17.815], [2.161, 6.129, 19.818], [5.736, 6.32, 21.949], [3.996, 2.032, 19.378], [0.492, 4.903, 22.431], [2.24, 3.787, 22.15], [7.491, 8.709, 23.971], [0.49, 3.465, 23.966], [7.6, 10.391, 20.295], [9.24, 7.565, 23.54], [1.681, 9.867, 13.692], [5.878, 10.356, 18.567], [8.19, 2.315, 15.75], [3.944, 5.165, 20.259], [2.044, 0.088, 18.248], [9.249, 4.088, 19.75], [3.99, 10.155, 22.447], [0.524, 10.309, 20.28], [9.243, 6.317, 21.952], [0.613, 3.933, 16.771], [7.491, 10.157, 22.45], [5.742, 3.791, 22.152], [7.491, 1.023, 23.924], [2.24, 2.318, 23.548], [0.49, 10.155, 22.448], [9.244, 3.787, 22.148], [7.493, 4.903, 22.429], [0.493, 1.022, 23.924], [3.988, 8.707, 23.968], [9.384, 0.963, 19.853], [3.991, 1.021, 23.923], [9.298, 8.317, 18.839], [3.724, 10.21, 20.32], [6.385, 5.182, 17.746], [8.286, 7.589, 15.067], [5.741, 9.045, 22.16], [7.494, 3.466, 23.962], [5.741, 1.073, 21.965], [5.739, 7.563, 23.538], [3.997, 0.322, 16.461], [9.444, 0.657, 15.829], [9.584, 0.398, 17.949], [3.99, 4.903, 22.431], [2.239, 9.042, 22.157], [7.95, 2.435, 19.828], [9.241, 1.068, 21.966], [1.844, 8.008, 19.32], [7.488, 6.268, 23.902], [3.052, 5.703, 15.72], [2.144, 1.251, 19.864], [0.477, 5.103, 20.283], [6.025, 2.429, 17.975], [3.989, 3.464, 23.964], [6.858, 3.658, 16.536], [7.398, 8.863, 18.845], [5.758, 5.806, 19.499], [5.496, 1.207, 13.767], [2.7, 4.28, 12.427], [9.713, 6.076, 11.663], [0.541, 2.876, 12.433], [0.198, 2.379, 15.626], [5.047, 3.221, 13.469], [3.851, 6.7, 18.161], [2.337, 6.524, 13.607], [4.567, 5.674, 13.939], [3.912, 10.24, 14.101], [1.549, 5.642, 17.832], [0.123, 7.499, 14.758], [5.96, 7.754, 19.575], [3.375, 5.991, 14.42], [6.803, 6.482, 13.539], [3.941, 9.167, 18.383], [6.244, 7.469, 11.744], [9.024, 5.695, 12.787], [6.73, 8.303, 17.093], [9.352, 3.283, 13.792], [2.092, 7.987, 16.634], [0.105, 5.149, 15.25], [9.87, 0.642, 13.77]]}, "structure_after_r2SCAN": {"cell_angstrom": [10.5, 10.5, 29.0], "elements": "O Si O Si O O Si Si O Si O Si O O O O Si O O O O Si Si O O O Si O O O O O Si O O O O Si O O O O Si O O Si Si Si O O O Si O O Si O O O O O O Si Si O O O O O Si Si Si Si O Hf O O Hf O O O Hf Hf O O O Hf O Hf O Hf O O Hf O O O O Hf O O O O O Hf Hf O O Hf Hf O O Hf Hf O Hf O O Hf O O O O O O O O Hf O Hf O Hf O O O O O O Hf O O O Hf Hf Hf O O B O O Th O O O Th O Th O B Th Th O O O Th O O O", "tags": "00111000011111000101011110011001010101110110101111110011011000000000001111222222211212111121222212111111212122222222212111122221112212121111211111111111111111111111111", "positions_angstrom": [[10.264, 2.8, 5.306], [2.263, 7.018, 6.851], [4.312, 8.35, 9.89], [6.97, 8.714, 15.559], [0.407, 10.508, 11.224], [3.798, 2.827, 8.095], [10.419, 5.594, 7.346], [8.931, 3.667, 5.815], [3.517, 6.931, 5.847], [2.556, 6.491, 16.99], [4.799, 3.497, 10.459], [3.781, 2.479, 9.667], [7.466, 3.878, 9.983], [4.372, 1.001, 9.905], [2.628, 7.058, 8.431], [5.298, 7.05, 7.671], [6.586, 6.3, 8.264], [7.585, 10.177, 15.61], [7.691, 7.498, 8.329], [9.02, 6.561, 10.527], [1.378, 5.684, 6.667], [0.159, 10.061, 12.814], [5.217, 8.633, 11.21], [9.4, 2.301, 9.796], [5.704, 8.479, 14.571], [4.754, 1.205, 6.154], [3.985, 2.627, 6.491], [6.991, 1.445, 9.703], [4.141, 9.032, 12.325], [5.816, 10.239, 8.125], [1.142, 0.468, 5.936], [7.365, 4.984, 20.205], [9.658, 3.0, 8.376], [6.201, 9.826, 10.764], [2.437, 2.69, 5.943], [0.54, 5.956, 11.679], [10.167, 6.987, 8.123], [6.09, 4.507, 10.506], [2.348, 2.577, 10.422], [7.039, 4.406, 14.591], [7.506, 3.908, 5.029], [1.623, 8.459, 10.376], [5.84, 0.357, 9.604], [3.308, 9.922, 7.246], [9.93, 8.582, 12.872], [5.055, 7.336, 6.084], [0.546, 9.563, 9.87], [9.083, 7.511, 9.199], [5.957, 5.832, 9.659], [7.93, 2.413, 12.115], [9.538, 8.979, 9.656], [2.077, 5.796, 12.085], [1.452, 8.335, 6.342], [1.031, 9.946, 8.343], [2.9, 7.604, 9.892], [2.951, 1.876, 12.955], [5.306, 8.948, 5.86], [3.032, 6.372, 10.95], [6.202, 4.713, 12.084], [5.923, 6.235, 5.218], [10.247, 4.506, 8.528], [1.723, 9.815, 6.921], [6.281, 4.722, 5.79], [6.855, 5.044, 7.279], [4.933, 3.802, 5.862], [8.547, 2.899, 7.198], [9.44, 5.187, 6.125], [0.447, 2.175, 7.791], [0.943, 2.064, 6.222], [4.836, 10.209, 6.819], [1.974, 2.774, 12.014], [7.963, 2.42, 10.518], [10.278, 9.21, 16.099], [0.329, 9.082, 18.095], [0.348, 6.198, 23.837], [0.343, 8.639, 23.899], [9.098, 2.252, 23.476], [2.094, 6.247, 21.878], [3.844, 6.196, 23.836], [2.095, 0.999, 21.894], [2.094, 7.493, 23.468], [3.957, 2.112, 17.165], [0.17, 2.367, 19.725], [9.094, 8.972, 22.086], [2.209, 2.969, 17.271], [5.597, 2.251, 23.476], [4.887, 3.182, 15.708], [5.916, 1.39, 19.674], [9.254, 4.068, 17.752], [2.011, 6.074, 19.76], [5.592, 6.251, 21.878], [3.857, 1.95, 19.285], [0.347, 4.834, 22.36], [2.095, 3.717, 22.079], [7.346, 8.64, 23.901], [0.345, 3.396, 23.895], [7.48, 10.319, 20.229], [9.095, 7.495, 23.469], [1.53, 9.755, 13.658], [5.756, 10.33, 18.504], [8.063, 2.287, 15.689], [3.8, 5.112, 20.188], [1.895, 0.013, 18.175], [9.099, 4.048, 19.681], [3.845, 10.086, 22.377], [0.375, 10.24, 20.219], [9.098, 6.247, 21.882], [0.492, 3.895, 16.714], [7.346, 10.087, 22.379], [5.597, 3.722, 22.081], [7.346, 0.954, 23.854], [2.096, 2.249, 23.477], [0.345, 10.086, 22.377], [9.099, 3.717, 22.077], [7.348, 4.834, 22.358], [0.348, 0.952, 23.853], [3.843, 8.638, 23.897], [9.255, 0.914, 19.783], [3.846, 0.952, 23.852], [9.149, 8.204, 18.689], [3.574, 10.129, 20.247], [6.27, 5.157, 17.695], [8.128, 7.612, 15.053], [5.596, 8.976, 22.089], [7.349, 3.396, 23.891], [5.596, 1.003, 21.894], [5.594, 7.494, 23.468], [3.887, 0.274, 16.417], [9.312, 0.604, 15.772], [9.442, 0.321, 17.889], [3.845, 4.833, 22.36], [2.094, 8.972, 22.086], [7.824, 2.38, 19.776], [9.096, 0.998, 21.896], [1.676, 7.934, 19.25], [7.343, 6.199, 23.832], [2.991, 5.682, 15.677], [2.009, 1.162, 19.796], [0.338, 5.036, 20.217], [5.91, 2.419, 17.934], [3.844, 3.395, 23.893], [6.754, 3.63, 16.48], [7.271, 8.82, 18.752], [5.623, 5.766, 19.436], [5.377, 1.159, 13.667], [2.595, 4.284, 12.378], [9.659, 6.122, 11.654], [0.434, 2.886, 12.38], [0.053, 2.341, 15.586], [4.996, 3.185, 13.382], [3.737, 6.694, 18.102], [2.263, 6.519, 13.582], [4.48, 5.632, 13.875], [3.765, 10.238, 14.036], [1.447, 5.576, 17.766], [-0.04, 7.465, 14.648], [5.888, 7.701, 19.528], [3.297, 5.965, 14.376], [6.696, 6.485, 13.505], [3.822, 9.149, 18.264], [6.194, 7.479, 11.699], [8.987, 5.776, 12.802], [6.466, 8.285, 17.033], [9.24, 3.271, 13.768], [1.963, 7.942, 16.58], [-0.006, 5.101, 15.196], [9.752, 0.595, 13.727]]}, "run_times": ["melt and quench of 2 cells with the learned potential PET-MAD, 64 runs (167 atoms): 2,367 to 5,486 s each on 4 vCPUs (AMD EPYC, Intel Xeon).", "r²SCAN relaxation, 128 runs (167 atoms): 151 to 1,305 s each on 16 vCPUs (AMD EPYC, Intel Xeon).", "HSE06 single point, 4 runs (167 atoms): 779 to 1,494 s each on 16 vCPUs (AMD EPYC, Intel Xeon)."]}